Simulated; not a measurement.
{"formula": "BaAu2", "space_group": "I4_1/amd", "property": "optical response and colour of a metal", "method": {"name": "r²SCAN", "program": "dft", "known_error": "In our tests on 21 metals, its reflectance near 633 nm missed the measured one by 4 percentage points in the median, but by 19 to 28 in copper, TiN and AuAl₂, and in an earlier test by 38 in VN."}, "notes": ["The spectrum is that of independent particles, without local fields or spin–orbit coupling. The free electrons' damping isn't calculated, but taken as 0.1 eV. The transitions between bands are smeared by 0.1 eV, and their lifetimes, which would smooth peaks and dips, are left out.", "A reflectance is a flat surface's at normal incidence, and the colour is that of its mirror reflection in daylight. They and ε are means over polarisations. The film is free-standing and has that mean ε, and the sunlight is AM1.5G. The sphere is far smaller than the wavelength, and a value for a range is a mean over photon energy.", "r²SCAN puts the filled d bands of Au too high, so any transitions from them begin too low, in a true metal by some tenths of an eV.", "The lowest plasmon is taken as the first energy at which ε₁ rises through zero with an ε₂ under 2, or under 5 if that zero is sharp. The strongest peak of energy loss can lie far higher."], "caution": "The crystal's structure or ground state is in some doubt; see the notes after the results.", "values": {"unscreened_plasma_energy_of_free_electrons_eV": 3.5, "least_unscreened_plasma_energy_over_polarisations_eV": 2.77, "polarisation_of_plasmon_and_onset": "along c", "lowest_plasmon_eV": 7.37, "interband_onset_eV": null, "reflectance_percent": {"450 nm": 48, "550 nm": 52, "633 nm": 48, "650 nm": 47}, "permittivity_at_633_nm": {"ε1": 2.3, "ε2": 16}, "interband_ε2": {"0.5 eV": 11, "0.75 eV": 21, "1 eV": 19, "1.25 eV": 16, "1.5 eV": 13, "2 eV": 16, "3 eV": 5.4, "5 eV": 4.9}, "colour_CIELAB": {"L*": 77, "a*": -5, "b*": 4, "C*": 6}, "sunlight_absorbed_by_an_opaque_piece_percent": 52, "daylight_through_a_10_nm_film_percent": 33, "width_of_hyperbolic_range_eV": 0.0, "absorption_of_a_small_sphere_in_water_um2_per_um3": {"400 to 700 nm": 26, "700 to 1350 nm": 7.2}, "mean_interband_ε2_from_800_to_2500_nm": 16}, "structure": {"origin_choice": 2, "cell": {"a": 4.493, "c": 17.288}, "sites": [["Ba", "4a", 0, 0.75, 0.125], ["Au", "8e", 0, 0.25, 0.2959]], "relaxed_in": "r²SCAN", "starting_structure": "a calculated one from the Alexandria database"}, "ground_state": {"method": "r²SCAN", "program": "dft", "energy_above_hull_meV_per_atom": 18, "magnetic_order": "none"}, "notes_on_the_results": {"notes": ["The free electrons' plasma energy is 3.50 eV (2.8 across c and 4.6 along c). The plasmon is given for light polarised along c, where the crystal conducts best. That polarisation's ε₁ first rises through zero at 1.70 eV, but with an ε₂ of 18 that is too damped to count as a plasmon. The lowest zero that is sharp, or has little loss, is the plasmon at 7.37 eV. By axis, the lowest plasmons are: none under 8 eV (a zero at 0.57 eV is too damped) across c and 7.37 eV (a zero at 1.70 eV is too damped) along c.", "Up to 8 eV, the mean ε₂ of the transitions between bands has local peaks of 22 at 0.8 eV, 16 at 2.0 eV, 7.1 at 4.4 eV and 5.9 at 5.3 eV. For light polarised along c, the ε₂ of the transitions between bands is already over 1 at 0.3 eV, the lowest energy that is looked at, so no onset is given. A clear window, in which it stays under 1 just above the plasmon, is looked for only where the plasmon lies under 5 eV.", "At 633 nm, by axis, ε is 6.5 + 13i across c and −6.1 + 21i along c. Depending on the polarisation, it reflects 42% across c and 60% along c, a contrast of 19 points by the unrounded values.", "Between 0.5 and 5 eV, a small sphere of it in water absorbs with its most prominent peak at 2.96 eV, where its cross-section for each volume is 49 μm² per μm³ and ε is −2.3 + 5.0i for the polarisation that absorbs most. By 5 eV that cross-section has risen further, to 63. The sphere's plasmon needs ε₁ near −3.5 and a small ε₂.", "From 0.57 eV to 1.69 eV, ε₁ is negative for one polarisation and positive for another, and that is the widest of several such stretches. But to count as hyperbolic it has to be larger in size than ε₂ in both, and no such range is 0.05 eV wide. Within that stretch it comes nearest at 1.12 eV, where ε is 6.4 + 13i across c and −12 + 25i along c.", "The remaining notes are on the crystal's structure and ground state.", "The crystal lies 18 meV per atom above another structure of this formula, a measured one (COD 1510358) in space group P6/mmm."]}, "run_times": {"this_property": ["r²SCAN single point with independent-particle optics (6 atoms, 400 k-points, 200-point k-mesh for the optics, 107 bands, k·p interpolation between the k-points): 53 s on 4 vCPUs (Intel Xeon)."]}}